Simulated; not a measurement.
{"formula": "Zr", "space_group": "P6_3/mmc", "property": "relaxed structure and ground state", "method": {"name": "vdW-DF3-opt2", "program": "VASP 6.6.1", "in_general": "The crystal is relaxed with density functional theory in VASP, a plane-wave PAW code, using vdW-DF3-opt2, a nonlocal van der Waals functional, with spin. DFT starts from a learned potential's guess (PET-MAD or PET-OMat) where that lies near the starting structure, and from the starting structure too where the guess goes far. A few collinear magnetic orders are tried wherever a moment survives, and the relaxation keeps the starting symmetry unless such an order lowers it. All this is at 0 K, for perfectly ordered crystals, without zero-point energy, spin–orbit coupling or a Hubbard U. VASP gives the energies, forces and stresses, and our own optimiser moves the atoms and the cell, with the stress corrected for the finite cutoff."}, "values": {"volume_Å3_per_atom": 22.78, "density_g_per_cm3": 6.65, "formation_energy_eV_per_atom": 0.0, "band_gap_eV": 0.0, "magnetic_order": "none"}, "structure": {"cell": {"a": 3.201, "c": 5.134}, "sites": [["Zr", "2c", "1/3", "2/3", 0.25]], "relaxed_in": "vdW-DF3-opt2", "starting_structure": "a measured one from the Crystallography Open Database", "before_relaxation": {"space_group": "P6_3/mmc", "cell": {"a": 3.232, "c": 5.147}, "sites": [["Zr", "2c", "1/3", "2/3", 0.25]]}}, "measured": ["Measured at an unlisted temperature: a = 3.232 Å and c = 5.147 Å (Wyckoff, Crystal Structures, volume 1, 1963; COD 9008523). The relaxed volume is 2.2% smaller."], "notes_on_the_results": {"notes": ["Relaxed Zr: space group P6_3/mmc, 2 atoms in the primitive cell, 22.78 Å³ per atom, 6.65 g/cm³", "Neighbours: Zr has 12 Zr (6 at 3.16 and 6 at 3.20 Å) [anticuboctahedron].", "Formation energy: 0.000 eV per atom, from hcp Zr (space group P6_3/mmc).", "Magnetism: no moments. No lower state came from starting with parallel or opposed spins.", "Band gap (vdW-DF3-opt2): none, so it is a metal. The density of states at the Fermi level, averaged over about 0.1 eV, is 0.99 per eV per atom."]}, "run_times": {"this_calculation": ["VASP, vdW-DF3-opt2 single point, 6 runs (light settings): from 11 s (2 atoms, 1,152 k-points) to 84 s (4 atoms, 576 k-points, spin-polarised) on 16 vCPUs, summing to 4.0 min.", "The learned potential PET-OMat, finite-difference Hessian to precondition DFT's relaxation, 2 runs (2 atoms): 14 s each on 4 vCPUs (AMD EPYC).", "VASP, vdW-DF3-opt2 relaxation, 2 runs (2 atoms, 3 steps): 53 s (1,152 k-points) and 94 s (3,179 k-points) on 16 vCPUs.", "VASP, vdW-DF3-opt2 single point with band energies (2 atoms, 1,152 k-points, bands at 188 k-points): 45 s on 16 vCPUs (AMD EPYC).", "Together these used 1.9 vCPU-hours."]}}